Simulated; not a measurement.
{"formula": "Ho2ZrS5", "space_group": "Pnma", "property": "effective masses", "method": {"name": "r²SCAN without spin–orbit coupling or phonons, as the bare bands' conductivity masses, averaged over each edge's carriers at 300 K", "program": "Our DFT code and BoltzTraP2 26.3.1", "known_error": "We have no test with 4f electrons in the core, and in our tests against HSE06 with spin–orbit coupling, r²SCAN's mean masses were 8% off for the electrons of 12 semiconductors and 13% off for the holes of nine, which were mostly too light."}, "notes": ["A carrier's mass is the harmonic mean over directions.", "The distance to the next band is the least at one k-point, among the states within 0.1 eV of the edge.", "Real 4f levels, which are left out, can lie within the gap, and then take the place of a band edge.", "The remaining notes are on the crystal's structure and ground state.", "Ho is calculated as trivalent, with its 4f electrons held in the core, so their moment and levels are left out. Its PAW file is pslibrary's, regenerated with an added f projector that was set by agreement with VASP.", "The gap in r²SCAN is typically 20 to 30% too narrow, by our tests."], "values": {"electron_mass_mₑ": 0.85, "electron_masses_by_direction_mₑ": {"along b": 0.5, "along c": 1.1, "along a": 1.6}, "electron_density_of_states_mass_mₑ": 0.92, "effective_density_of_conduction_states_at_300_K_per_cm3": 2.2e+19, "conduction_bottom_at": "Γ", "distance_to_the_next_conduction_band_eV": 0.27, "hole_mass_mₑ": 0.71, "hole_masses_by_direction_mₑ": {"along c": 0.52, "along b": 0.82, "along a": 0.93}, "hole_density_of_states_mass_mₑ": 0.68, "effective_density_of_valence_states_at_300_K_per_cm3": 1.4e+19, "valence_top_at": "Γ", "distance_to_the_next_valence_band_eV": 0.11}, "structure": {"cell": {"a": 11.565, "b": 7.702, "c": 7.233}, "sites": [["Ho", "8d", 0.1794, 0.0028, 0.0189], ["Zr", "4c", 0.4943, 0.25, 0.078], ["S", "4c", 0.2086, 0.25, 0.3068], ["S", "4c", 0.3184, 0.25, 0.8291], ["S", "4c", 0.4974, 0.25, 0.4502], ["S", "8d", 0.0962, 0.0369, 0.6596]], "relaxed_in": "r²SCAN", "starting_structure": "a calculated one from the Materials Project"}, "ground_state": {"method": "r²SCAN", "program": "our DFT code", "energy_above_hull_meV_per_atom": 0, "magnetic_order_without_4f_moments": "none"}, "run_times": {"this_property": ["Our DFT code, r²SCAN single point with band energies, 6 runs (32 atoms, 18 k-points): from 14 s (bands at 24 k-points) to 62 s (bands at 320 k-points) on 16 vCPUs (AMD EPYC), summing to 4.3 min.", "BoltzTraP2, band interpolation and Boltzmann transport (32 atoms, 6 bands, 445 irreducible k-points): 7 s on 4 vCPUs (Intel Xeon).", "Together these used 69 vCPU-minutes."]}}